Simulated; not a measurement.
{"formula": "FeNi12In3", "space_group": "P4/mmm", "property": "magnetic ground state among collinear orders", "method": {"name": "r²SCAN", "program": "dft", "known_error": "On metals of V to Ni other than oxides and halides in our tests, it told rightly whether a magnet has a net moment or is an antiferromagnet in 82 of 96, made strong magnets' net moments 14% too large on average, and gave moments to 13 of 22 that have no magnetic order. Its competing phases and elements may have used any of our builds. Put on one zero, their energies agreed within 0.13 meV per atom in nine of ten, but about one magnetic run in fifty ended in another state."}, "notes": ["The moments are spins alone, and a site's is that within a sphere whose radius is about 0.4 of its atom's shortest bond.", "A label such as Ni1 counts that element's sites, in the structure's order.", "Moments that are too large can reverse the polarisation's sign, as they do in iron.", "r²SCAN puts the magnetic metals Cr, Fe and Co too low in energy beside many of their compounds, so one that has been made can seem unstable, most of all where that element is among its competing phases.", "In our tests r²SCAN made most magnetic metals' net moments too large, a few by over half. A weak moment can be several times too large, and even a large one may not be real."], "caution": "Some of these results are doubtful; see the notes after them.", "values": {"magnetic_order": "ferromagnetic", "kind_of_order_is_decided_in_this_method": true, "net_moment_μB_per_formula_unit": 8.21, "magnetisation_T": 0.49, "site_moments_μB": {"Ni1": 0.76, "Ni2": 0.39, "Ni3": 0.34, "Ni4": 0.66, "Ni5": 0.37, "Fe": 3.19}, "spin_polarisation_at_fermi_level_percent": -57, "list_of_orders": [{"order": "parallel spins", "energy_meV_per_magnetic_atom": 0}, {"order": "spins opposed in none of the Fe–Fe pairs at 3.66 Å and half at 14.57 Å", "energy_meV_per_magnetic_atom": 5.0}, {"order": "spins opposed in none of the Fe–Fe pairs at 3.66 Å and all at 14.57 Å", "energy_meV_per_magnetic_atom": 11.1}, {"order": "parallel spins on Fe with Ni2 and Ni5 opposed", "energy_meV_per_magnetic_atom": 24}, {"order": "spins opposed in all of the Fe–Fe pairs at 3.66 Å and none at 14.57 Å", "energy_meV_per_magnetic_atom": 80}]}, "structure": {"cell": {"a": 3.661, "c": 14.57}, "sites": [["Ni", "1a", 0, 0, 0], ["Ni", "1b", 0, 0, 0.5], ["Ni", "2g", 0, 0, 0.2439], ["Ni", "4i", 0, 0.5, 0.1124], ["Ni", "4i", 0, 0.5, 0.3714], ["Fe", "1c", 0.5, 0.5, 0], ["In", "1d", 0.5, 0.5, 0.5], ["In", "2h", 0.5, 0.5, 0.2428]], "relaxed_in": "r²SCAN", "starting_structure": "a guess, made by putting other elements into a known structure and scaling its cell"}, "ground_state": {"method": "r²SCAN", "program": "dft", "energy_above_hull_meV_per_atom": 56}, "notes_on_the_results": {"notes": ["By their coarse meshes of k-points, the list's energies can be several meV off.", "The polarisation is averaged over about 0.1 eV, and is negative since it favours the minority spin.", "This is the lowest state found from nine collinear starts. The list's distances and energies, per magnetic atom, are from rougher runs with fewer k-points, on the structure relaxed from parallel spins. With the two compared states relaxed and with the full k-points, the best other state of short period (spins opposed in none of the pairs at 3.66 Å and all at 14.57 Å) lies 10.3 meV per magnetic atom higher. An order that turns over less often, as with two layers up and two down, or unevenly, as with one spin in four, lies closer to parallel spins, at +5.3 meV per magnetic atom with the full k-points, but isn't counted as the best other state. The list leaves out further states, from +76 up. The atoms that count as magnetic here are 5/12 of the Ni and all of the Fe."]}}